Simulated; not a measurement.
{"formula": "CsBiO2", "space_group": "C2/c", "property": "elastic stiffness", "method": {"name": "r²SCAN, from the stresses under strains of about 1% with the atoms relaxed, at 0 K", "program": "dft", "known_error": "In our tests of r²SCAN on semiconductors and insulators without moments, the bulk modulus was typically 6% from the measured one (167 crystals), and the shear modulus 4%, mostly too high (57)."}, "notes": ["The constants are the independent ones, in Voigt's notation, with x along a and y in the plane of a and b.", "The first three moduli are a polycrystal's, as Hill's means of Reuss's and Voigt's bounds, and they give the sound speeds and the Debye temperature. The hydrostatic bulk modulus is a single crystal's, in the limit of zero pressure. The minimum conductivity is Cahill's estimate of what vibrations alone would carry in the same solid fully disordered, at high temperature, and isn't the crystal's.", "An elastically stable crystal can still have unstable vibrations.", "The values leave out spin–orbit coupling."], "caution": "Some of these results are doubtful; see the notes after them.", "structure": {"cell": {"a": 8.308, "b": 9.403, "c": 5.976, "beta": 122.69}, "sites": [["Cs", "4e", 0, 0.1417, 0.25], ["Bi", "4e", 0, 0.5869, 0.25], ["O", "8f", 0.1752, 0.4469, 0.208]], "relaxed_in": "r²SCAN", "starting_structure": "a calculated one from the Materials Project"}, "values": {"bulk_modulus_GPa": 23.2, "shear_modulus_GPa": 12.1, "young_modulus_GPa": 31.0, "poisson_ratio": 0.28, "elastically_stable": true, "elastic_constants_GPa": {"C11": 39.0, "C12": 14.3, "C13": 24.2, "C22": 20.4, "C23": 18.2, "C33": 72.6, "C44": 12.9, "C55": 27.4, "C66": 8.5, "C15": -1.2, "C25": 2.2, "C35": -8.1, "C46": -5.0}, "density_g_per_cm3": 6.32, "hydrostatic_bulk_modulus_GPa": 19.1, "bulk_modulus_bounds_GPa": [19.1, 27.3], "shear_modulus_bounds_GPa": [9.5, 14.8], "universal_anisotropy_index": 3.2, "bulk_over_shear_modulus": 1.91, "young_moduli_along_x_y_z_GPa": [26.6, 13.1, 48.8], "linear_compressibilities_along_x_y_z_per_TPa": [10.3, 42.8, -0.75], "longitudinal_sound_speed_km_per_s": 2.5, "transverse_sound_speed_km_per_s": 1.39, "mean_sound_speed_km_per_s": 1.54, "debye_temperature_K": 158, "minimum_lattice_thermal_conductivity_W_per_m_K": 0.35}, "ground_state": {"method": "r²SCAN", "program": "dft", "energy_above_hull_meV_per_atom": 0, "magnetic_order": "none"}, "notes_on_the_results": {"notes": ["The crystal is so anisotropic that its polycrystal's moduli are only a rough guide.", "The remaining notes are on the crystal's structure and ground state.", "Without spin–orbit coupling, a wide gap in r²SCAN of an oxide of Bi is typically within about 10% of the measured edge of absorption."]}, "run_times": {"this_property": ["r²SCAN relaxation in a fixed cell for the elastic constants, 9 runs (8 atoms, 90 k-points): from 13 s to 37 s (both of those: 5 steps) on 4 vCPUs, summing to 3.2 min."]}}